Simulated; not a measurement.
{"material": "amorphous P₅Te₅₂Se₄₃", "nominal_atomic_percent": {"P": 5.0, "Se": 43.0, "Te": 52.0}, "how_its_cells_were_made": "A learned potential (a NEP) cooled 6 melts of about 100 atoms (starting temperature 1200 K) at 0.7 K/ps, under 0.3 GPa, and another, PET-MAD, annealed them. VASP, in r²SCAN+rVV10 without spin, then relaxed each glass's atoms and volume at 0 K. The melts were cooled under a load, which was chosen to bring six trial glasses near their measured densities. So fast a quench leaves more disorder than a real glass has, and the composition may really crystallise or unmix.", "cell": "Number 5 of 6. One cell's values scatter about the glass's.", "atoms_in_the_cell": {"P": 4, "Se": 43, "Te": 52}, "structure": {"method": "A learned potential's quench, last relaxed in r²SCAN+rVV10 by our DFT code.", "cubic_cell_side_angstrom": 14.846, "positions_angstrom": {"P": [[7.33, 10.62, 9.19], [14.11, 11.73, 8.2], [0.15, 5.97, 12.87], [12.88, 8.42, 6.61]], "Se": [[8.38, 0.44, 7.38], [0.98, 8.13, 12.79], [13.9, 6.54, 7.05], [14.44, 12.36, 1.86], [0.13, 2.73, 2.86], [6.46, 14.36, 10.38], [7.72, 8.39, 9.22], [13.11, 11.28, 10.02], [10.5, 8.6, 14.1], [5.51, 4.49, 11.63], [3.24, 1.09, 11.93], [0.89, 2.78, 9.57], [11.8, 1.84, 9.1], [1.43, 12.21, 8.29], [2.52, 6.27, 3.19], [6.98, 9.44, 1.76], [11.63, 1.63, 5.28], [5.74, 4.98, 9.31], [10.75, 6.56, 4.82], [5.56, 11.02, 7.99], [13.03, 13.45, 7.24], [11.14, 5.22, 0.91], [12.83, 6.37, 12.52], [6.39, 8.39, 13.45], [4.96, 13.74, 5.14], [3.92, 2.06, 0.6], [2.73, 6.84, 9.4], [8.04, 3.2, 0.29], [13.49, 2.83, 6.37], [13.55, 13.53, 12.68], [14.58, 9.97, 6.77], [12.42, 2.83, 12.68], [10.61, 5.5, 9.57], [11.18, 9.14, 7.76], [0.19, 5.44, 0.23], [9.12, 11.72, 8.6], [3.85, 9.77, 4.68], [12.2, 8.36, 4.41], [8.51, 14.02, 14.21], [6.92, 11.22, 11.37], [9.82, 13.7, 4.79], [0.93, 8.55, 1.5], [11.65, 14.57, 1.49]], "Te": [[13.36, 6.49, 9.94], [2.42, 7.75, 5.27], [6.54, 7.37, 3.41], [9.14, 5.44, 11.81], [0.44, 10.31, 3.22], [10.11, 3.52, 8.11], [6.61, 5.73, 6.09], [7.03, 1.31, 5.42], [0.07, 14.78, 14.55], [12.75, 2.36, 1.52], [13.89, 13.39, 4.73], [4.12, 10.38, 10.95], [9.15, 11.49, 14.31], [9.18, 9.95, 3.08], [14.2, 4.45, 4.6], [6.18, 9.04, 5.67], [0.01, 2.04, 12.71], [0.89, 8.31, 10.24], [9.17, 14.37, 1.98], [10.95, 0.71, 12.97], [5.52, 0.11, 12.62], [13.49, 7.05, 1.4], [10.65, 14.72, 10.22], [2.25, 1.2, 6.29], [2.26, 13.84, 10.87], [5.82, 12.42, 3.17], [5.35, 2.98, 2.56], [7.46, 1.76, 9.44], [11.55, 11.87, 4.37], [13.3, 11.1, 13.38], [3.66, 4.57, 14.73], [2.94, 4.66, 12.14], [9.11, 7.52, 6.75], [8.06, 11.37, 5.13], [4.26, 8.71, 0.17], [8.54, 2.3, 12.8], [11.99, 11.6, 0.97], [7.27, 5.61, 14.45], [4.88, 2.79, 8.29], [8.06, 3.81, 4.73], [3.25, 3.93, 4.11], [2.21, 0.01, 2.93], [10.98, 3.27, 3.47], [0.92, 0.26, 8.77], [9.45, 7.07, 1.0], [3.57, 11.04, 13.78], [9.23, 8.24, 11.69], [2.22, 3.83, 7.59], [3.73, 13.31, 1.25], [9.65, 11.6, 11.5], [4.82, 7.77, 11.4], [2.35, 13.16, 5.16]]}}, "density": {"method": "The volume that VASP's r²SCAN+rVV10 gave after the learned potential's quench.", "known_error": "It was about 4% under the measured density in 32 chalcogenide glasses and films.", "g_per_cm3": 5.15}, "thermal_conductivity": {"method": "Calculated by the harmonic theory of Allen and Feldman, in r²SCAN+rVV10 without spin, by our plane-wave PAW DFT code. That relaxed the cell's atoms again at its volume, to 0.003 eV/Å, and found its force constants by perturbation theory, at 300 eV and Γ. They were interpolated to 4×4×4 wavevectors. The long-ranged forces of the Born charges are left out in this cell, where the filled and empty levels at that k-point, which may be a defect's, lie within 0.5 eV, and the levels there are smeared by 0.05 eV. A mode's diffusivity sums its couplings to the others by the heat flux, and we gave that sum's delta function a Gaussian's standard deviation of 0.3 meV, which is four spacings of the lower half of the modes. The modes have Bose–Einstein statistics, and the structure is frozen at every temperature. Anharmonicity, the long free paths of sound waves, any electrons' heat and a film's interfaces are left out.", "known_error": "It usually reads low, and it failed its check on changes. For about 35 chalcogenide glasses and films at room temperature, it gave a median of about 0.75 of the measured value, and 0.6 to 1.15 for eight in ten. Most bulk selenides read about 0.7, as did Ge₂Sb₂Te₅, the best-measured film, while one laboratory's films and two Te-rich glasses mostly read high. It followed the changes among bulk Ge–Ga–Se glasses, but among like tellurides it did worse than assuming none. Other temperatures are unchecked, and many such glasses soften or crystallise below 600 K.", "at_300_k_w_per_m_k": 0.144, "along_x_y_and_z_at_300_k_w_per_m_k": [0.145, 0.135, 0.153], "by_temperature_w_per_m_k": {"100 K": 0.136, "150 K": 0.141, "200 K": 0.143, "250 K": 0.144, "300 K": 0.144, "400 K": 0.145, "500 K": 0.145, "600 K": 0.145}}, "run_times": ["r²SCAN+rVV10 relaxation, perturbation theory and Allen–Feldman sums in our DFT code (99 atoms): 1,213 s on 16 vCPUs (AMD EPYC)."]}